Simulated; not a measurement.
{"formula": "Cu2GaAlO2(AsO4)2", "space_group": "P2_1", "property": "relaxed structure and formation energy", "method": {"name": "r²SCAN", "program": "dft", "known_error": "On oxides and halides in our tests, it missed measured formation enthalpies by 0.07 eV per atom and volumes by 1% on average. Its competing phases and elements may have used any of our builds. Put on one zero, their energies agreed within 0.13 meV per atom in nine of ten, but about one magnetic run in fifty ended in another state."}, "notes": ["A learned potential took the relaxation's first steps, and DFT finished it. No distortion of lower symmetry was looked for, except any that an order of spins or orbitals brings, so the crystal may be unstable against one.", "The hull is built from a list of measured and predicted phases of these elements, in the same method. Most of those were relaxed by a learned potential and then loosely by DFT, which in a few left the potential's cell as it was.", "In our tests the cohesive energies of 22 transition metals missed by 0.4 eV per atom on average, and a compound carries its elements' errors in proportion.", "A label such as Cu1 counts that element's sites, in the structure's order.", "Our list of phases has no other structure of this formula, so none was compared.", "The relaxed crystal is itself among the listed phases, one from the Materials Project.", "r²SCAN can choose the wrong magnetic order, or give one to a crystal that really has none."], "caution": "Some of these results are doubtful; see the notes after them.", "structure": {"cell": {"a": 5.699, "b": 10.233, "c": 7.365, "beta": 100.43}, "sites": [["Cu", "2a", 0.1624, 0, 0.4628], ["Cu", "2a", 0.3383, 0.2798, 0.5412], ["Ga", "2a", 0.187, 0.8177, 0.1434], ["Al", "2a", 0.3116, 0.4645, 0.8552], ["As", "2a", 0.1703, 0.7506, 0.7219], ["As", "2a", 0.3257, 0.5282, 0.2734], ["O", "2a", 0.0179, 0.422, 0.7601], ["O", "2a", 0.0947, 0.18, 0.378], ["O", "2a", 0.1183, 0.8486, 0.8933], ["O", "2a", 0.1269, 0.6463, 0.1941], ["O", "2a", 0.2104, 0.4441, 0.4327], ["O", "2a", 0.2908, 0.833, 0.5636], ["O", "2a", 0.3592, 0.6302, 0.8079], ["O", "2a", 0.3754, 0.4366, 0.0951], ["O", "2a", 0.409, 0.0991, 0.6279], ["O", "2a", 0.4928, 0.8639, 0.2382]], "relaxed_in": "r²SCAN", "before_relaxation": {"source": "a calculated one from the Materials Project", "space_group": "P2_1", "cell": {"a": 5.761, "b": 10.395, "c": 7.472, "beta": 100.54}, "sites": [["Cu", "2a", 0.1602, 0, 0.4612], ["Cu", "2a", 0.3379, 0.2825, 0.539], ["Ga", "2a", 0.1883, 0.8183, 0.145], ["Al", "2a", 0.3125, 0.4651, 0.8564], ["As", "2a", 0.1756, 0.7499, 0.7228], ["As", "2a", 0.3261, 0.5301, 0.2755], ["O", "2a", 0.0186, 0.423, 0.7626], ["O", "2a", 0.0924, 0.18, 0.3821], ["O", "2a", 0.1187, 0.8457, 0.8954], ["O", "2a", 0.1258, 0.6482, 0.1956], ["O", "2a", 0.2044, 0.4448, 0.433], ["O", "2a", 0.2972, 0.8364, 0.5662], ["O", "2a", 0.367, 0.6286, 0.8057], ["O", "2a", 0.3778, 0.4395, 0.0957], ["O", "2a", 0.4077, 0.1015, 0.6188], ["O", "2a", 0.4949, 0.8638, 0.2371]]}}, "values": {"formation_energy_eV_per_atom": -1.628, "energy_above_hull_meV_per_atom": 0, "cohesive_energy_eV_per_atom": 4.65, "band_gap_eV": 1.87, "gap_is_direct": false, "least_direct_gap_eV": 1.89, "density_g_per_cm3": 4.2, "volume_Å3_per_atom": 13.2, "magnetic_order": "antiferromagnetic", "kind_of_order_is_decided_in_this_method": true, "net_moment_μB_per_formula_unit": 0.0, "dimensions_of_bonding": 3, "is_polar": true, "nearest_neighbours_Å": {"As–O": 1.68, "Al–O": 1.75, "Ga–O": 1.82, "Cu–O": 1.93}, "neighbours": {"Cu1 and Cu2": "5 O (4 at 1.93 to 1.97 and 1 at 2.44 to 2.45 Å)", "Ga": "4 O (2 at 1.82 and 2 at 1.84 Å) [GaO₄ tetrahedron, angles 105 to 112°]", "Al": "4 O (2 at 1.75 and 2 at 1.76 Å) [AlO₄ tetrahedron, angles 106 to 112°]", "As1 and As2": "4 O at 1.68 to 1.71 Å [AsO₄ tetrahedron, angles 107 to 114°]", "O1 and O10": "1 Al at 1.75 Å, 1 Ga at 1.82 Å and 1 Cu at 1.93 to 1.94 Å", "O2 and O9": "1 As at 1.71 Å and 2 Cu at 1.95 to 1.97 Å", "O3 and O4": "1 As at 1.68 to 1.69 Å and 1 Ga at 1.84 Å (As–O–Ga 128°)", "O5 and O6": "1 As at 1.68 Å and 2 Cu (1 at 1.95 and 1 at 2.44 to 2.45 Å)", "O7 and O8": "1 As at 1.68 Å and 1 Al at 1.76 Å (As–O–Al 131 to 132°)"}, "shortest_distances_of_other_pairs_Å": {"Cu–Al": 3.01, "Cu–Ga": 3.03, "Cu–Cu": 3.05, "Ga–Al": 3.22}, "lowest_mixture_of_other_formulas": [{"formula": "Cu3(AsO4)2", "space_group": "P-1", "share_of_atoms": 0.406, "formation_energy_eV_per_atom": -1.077, "structure_is_from": "the Materials Project"}, {"formula": "AlAsO4", "space_group": "P3_121", "share_of_atoms": 0.375, "formation_energy_eV_per_atom": -2.175, "structure_is_from": "the Materials Project"}, {"formula": "Ga2O3", "space_group": "C2/m", "share_of_atoms": 0.156, "formation_energy_eV_per_atom": -2.087, "structure_is_from": "the Materials Project"}, {"formula": "CuO", "space_group": "C2/c", "share_of_atoms": 0.062, "formation_energy_eV_per_atom": -0.771, "structure_is_from": "the Materials Project"}], "energy_above_that_mixture_meV_per_atom": -1}, "notes_on_the_results": {"notes": ["Through its 5 O, each Cu shares an edge with 1 Cu, and corners with 2 Cu (Cu–O–Cu 111°), 1 Ga, 1 Al and 4 As. Through its 4 O, Ga shares corners with 2 Cu, 2 Al and 2 As. Through its 4 O, Al shares corners with 2 Cu, 2 Ga and 2 As. Through its 4 O, each As shares corners with 4 Cu, 1 Ga and 1 Al.", "The formation energy is relative to fcc Cu, α-Ga, fcc Al, black As (not its usual form) and O₂ molecules.", "The band gap is indirect, from the zone-boundary point k = (0, 0.5, 0) to the zone-boundary point k = (0, 0.5, 0.5). The least direct gap lies at the zone-boundary point k = (0, 0.5, 0.5). Here k is in the reciprocal axes of the conventional cell.", "Without a U, the gap in r²SCAN of a compound with moments on an open d shell can be several times too narrow."]}, "run_times": {"relaxation_and_ground_state": ["The learned potential PET-MAD, first guess at the structure, which DFT may not use (32 atoms): 47 s on 4 vCPUs (AMD EPYC).", "r²SCAN single point, 24 runs (spin-polarised): from 12 s (32 atoms, 24 k-points, light settings) to 61 s (32 atoms, 90 k-points) on 16 vCPUs (AMD EPYC), summing to 8.6 min.", "r²SCAN single point (32 atoms, 24 k-points, light settings): 22 s on 4 vCPUs (AMD EPYC).", "r²SCAN relaxation, 3 runs (32 atoms, 24 k-points, spin-polarised): from 27 s to 33 s (both of those: 5 steps) on 16 vCPUs (AMD EPYC), summing to 93 s.", "r²SCAN single point with band energies, 2 runs (32 atoms, 90 k-points, spin-polarised): 1.8 min (bands at 59 k-points) and 2.1 min (bands at 95 k-points) on 16 vCPUs (AMD EPYC).", "Together these used 3.8 vCPU-hours."]}}